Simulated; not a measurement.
{"formula": "HfSnSe4", "space_group": "P2/m", "property": "Bader charges", "method": {"name": "r²SCAN+rVV10, with Bader's analysis of the density", "program": "our DFT code", "known_error": "In our tests on over 100 crystals, our DFT code's and VASP's mean charges of an element differed by 0.01 e in the median, and by about 0.3 e at most, in perchlorates, where our DFT code's match a calculation with all the electrons."}, "notes": ["Sites are numbered by element in the order of the structure's list, and are given only where an element's atoms differ by 0.05 e or more.", "A Bader charge is not an oxidation state: in a salt it's usually smaller, and in an alloy it also counts how the atoms share the space.", "Our own script averages the atoms' charges, and gives any maximum of the density on a bond between two like atoms of a non-metal or metalloid to those atoms.", "Electrons between the atoms, as in an electride, count as an atom's unless the density has a maximum there.", "The values leave out spin–orbit coupling."], "structure": {"cell": {"a": 6.652, "b": 3.78, "c": 6.201, "beta": 91.49}, "sites": [["Hf", "1a", 0, 0, 0], ["Sn", "1e", 0.5, 0.5, 0], ["Se", "2m", 0.3273, 0, 0.7484], ["Se", "2n", 0.1634, 0.5, 0.2532]], "relaxed_in": "r²SCAN+rVV10", "starting_structure": "a calculated one from the Alexandria database"}, "values": {"mean_charges_e": {"Hf": 2.11, "Sn": 1.37, "Se": -0.87}, "charges_of_unlike_sites_e": {"Se1": -0.78, "Se2": -0.96}, "mean_basin_volumes_Å3": {"Hf": 13.2, "Sn": 16.6, "Se": 31.5}}, "ground_state": {"method": "r²SCAN+rVV10", "program": "our DFT code", "energy_above_hull_meV_per_atom": 56, "magnetic_order": "none"}, "run_times": {"this_property": ["Our DFT code, r²SCAN+rVV10 single point with Bader charges (6 atoms, 560 k-points): 12 s on 16 vCPUs (AMD EPYC)."]}}